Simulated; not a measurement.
{"formula": "TiCl3", "space_group": "P3_1", "property": "band gap", "method": {"name": "HSE06, without phonons or spin–orbit coupling", "program": "dft", "known_error": "In our tests on 44 magnetic insulators of 3d metals, HSE06 missed the measured gap, mostly an edge of absorption, by 0.7 eV on average, and was usually too wide."}, "notes": ["Excitations within a partly filled d shell can absorb light far below this gap.", "The remaining notes are on the crystal's structure and ground state.", "r²SCAN+U+rVV10 can choose the wrong magnetic order, or give one to a crystal that really has none.", "A U can give moments to a compound with one d electron that really has none, as it does the metal SrVO₃, and VO₂, whose ions really pair.", "With a U, an order of the d orbitals can distort a crystal far more than it really does."], "caution": "The crystal's structure or ground state is in some doubt; see the notes after the results.", "structure": {"cell": {"a": 6.186, "c": 17.549}, "sites": [["Ti", "3a", 0.0941, 0.2122, 0], ["Ti", "3a", 0.1116, 0.5573, 0.3335], ["Cl", "3a", 0.0901, 0.2111, 0.2553], ["Cl", "3a", 0.1, 0.8698, 0.4137], ["Cl", "3a", 0.1206, 0.5402, 0.0782], ["Cl", "3a", 0.1399, 0.5805, 0.5888], ["Cl", "3a", 0.4173, 0.188, 0.079], ["Cl", "3a", 0.4283, 0.2302, 0.5856]], "relaxed_in": "r²SCAN+U+rVV10 (U = 1.4 eV on Ti)", "starting_structure": "a measured one from the Crystallography Open Database"}, "values": {"band_gap_eV": 2.74, "gap_type": "direct", "valence_top_at": "L", "conduction_bottom_at": "L", "least_direct_gap_eV": 2.74, "sizes_of_the_largest_moments_within_atomic_spheres_μB": {"Ti": 0.81}}, "ground_state": {"method": "r²SCAN+U+rVV10", "program": "dft", "energy_above_hull_meV_per_atom": 0, "band_gap_eV": 1.84, "magnetic_order": "ferrimagnetic"}, "notes_on_the_results": {"notes": ["Both edges belong to the spin of the positive moments.", "The conduction bands are as low at M, to within 0.01 eV.", "The remaining notes are on the crystal's structure and ground state.", "The crystal's relaxation began in space group P3_112 with 24 atoms in the primitive cell, and didn't keep that symmetry.", "Its opposed Ti moments are equal, as in an antiferromagnet, and it counts as ferrimagnetic only because no symmetry relates their sites.", "In rougher runs, whose k-points may differ, another magnetic order lies only 0.8 meV per Ti above the one that is given, and has a gap in r²SCAN+U+rVV10 that is about 0.3 eV narrower."]}, "run_times": {"this_property": ["HSE06 single point with band energies (24 atoms, 12 k-points, bands at 7 k-points, spin-polarised): 1.9 min on 32 vCPUs (AMD EPYC)."]}}